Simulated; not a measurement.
{"material": "La4MgIr", "space_group": "F-43m (216)", "method": "Plane-wave PAW DFT in our DFT code, on a perfect, fully ordered crystal, which may really be disordered, or stable only at another pressure or temperature. The main method, r²SCAN, relaxed it at 0 K within its space group, and searched its primitive cell for a lower electronic or magnetic state. Its Fermi surface is in r²SCAN, PBEsol, LAK (the meta-GGA of Lebeda, Aschebrock and Kümmel), HSE06 and r²SCAN with spin–orbit coupling, all from that structure and any moments, with no further search. Spin–orbit coupling is left out unless it's named. The interpolated bands were cut into sheets at a row of energies, for a thermal mean at 295 K, and Chambers's formula was summed over the electrons' semiclassical orbits on them, without magnetic breakdown. Except in any section on phonons, the scattering isn't calculated. Every state is assumed to have either the same mean free path λ or the same relaxation time, whose size then cancels from the weak-field Hall coefficient. In r²SCAN, PBEsol, LAK, HSE06 and r²SCAN with spin–orbit coupling the sheets are the program's coarser ones, since the run with the usual ones failed. The Hall tensors for assumed scattering in r²SCAN, PBEsol, LAK, HSE06 and r²SCAN with spin–orbit coupling, at 295 K, and any bands' parts of them, come instead from further runs, in which our own code summed the weak-field limit of Chambers's formula over the sheets' triangles, with no orbits. Those sheets were cut at the usual accuracy. In r²SCAN, PBEsol and HSE06 that sum took a denser row of energies, since its terms change sharply with energy.", "definitions": "The Hall tensor R is that of E = (R B) × J, and is negative for electrons. Its mean is a third of its trace. The Hall density is 1/|eR|, from that mean, and counts the carriers only for a single round pocket. ρλ is the resistivity times an equal path, and its mean is that of the mean conductivity. The Hall mobility is the size of the mean R over the mean resistivity, so in an anisotropic metal it mixes directions. It's left out where the anisotropy is extreme, or puts it above the mobility for every choice of axes. The ballistic conductance is per area of the named plane. x lies along a, y in the plane of a and b, and z at right angles to both.", "tests": "Our tests, as shares of a Hall tensor's largest component (or of 0.5e-10 m³/C, if that is more), for assumed scattering: in the main method, finer meshes and sheets moved about 4,000 metals' tensors at 0 K by a median 0.3%, about one in 100 by over 10%, and the worst by 56%. Our own sum over the triangles stands in for the orbits where the usual sheets failed, where ρλ differs over tenfold between directions, or where the tensors at 0 and 295 K lie very far apart. In PBEsol, VASP with BoltzTraP2 repeated 131 cells of up to 8 atoms within a median 2.5% for equal paths and 5% for equal times, though a tenth were over about 20% off, and the worst 73%. The finer settings moved the mean transverse magnetoresistance at 100 T nm by a median 0.3% of itself and up to 20%, where it's over 0.001%. HSE06's k-mesh is twice as coarse as the others', and neither it nor the phonons' meshes were tested.", "lab_check": "Our Hall coefficients missed their lab check, which was fixed beforehand for equal paths. In 15 nonmagnetic compounds at room temperature, two of them silicides and none an aluminide, the main method's differed from the measured ones by a median 59%, with one sign wrong, and 5 of 14 elements' signs were wrong too. For equal times the compounds' differed by 57%, with no sign wrong. With the phonons' own scattering they differed by 39%, with no sign wrong, in the 14 that gave a value. Most of the measurements are of films or were read off figures, and three doubtful ones were left out. Other studies of three of our worst misses, which we looked for only afterwards, differ from those used by up to tenfold and lie nearer to ours, so these figures may overstate our errors up to twofold.", "series": ["Crystals in F-43m with 4+6+6 La, 4 Mg and 4 X in the primitive cell: Hall coefficients"], "doubts": ["Some of these results are doubtful; see the notes after them."], "with_the_phonons'_scattering": "Its phonons weren't calculated, so its stability is unchecked too.", "Hall_coefficient_at_295_K_for_assumed_scattering_1e-10_m3_C": {"r²SCAN": {"equal_mean_free_paths": -4.17, "equal_relaxation_times": -16.6}, "PBEsol": {"equal_mean_free_paths": -2.46, "equal_relaxation_times": -9.43}, "LAK": {"equal_mean_free_paths": -3.88, "equal_relaxation_times": -21.2}, "HSE06": {"equal_mean_free_paths": -0.131, "equal_relaxation_times": -16.2}, "r²SCAN with spin–orbit coupling": {"equal_mean_free_paths": -4.57, "equal_relaxation_times": -19.2}}, "its_mean_for_equal_paths": {"sign": "All 5 methods with a value have it negative, though they share that assumption.", "range_across_methods_1e-10_m3_C": 4.44, "as_percent_of_their_mean_size": 150.0}, "from_that_mean": {"r²SCAN": {"sign": "as of electrons", "Hall_density_1e22_per_cm3": 1.5, "Hall_density_per_atom": 0.467, "Hall_mobility_for_each_nm_of_path_cm2_V_s": 0.935}, "PBEsol": {"sign": "as of electrons", "Hall_density_1e22_per_cm3": 2.53, "Hall_density_per_atom": 0.791, "Hall_mobility_for_each_nm_of_path_cm2_V_s": 0.579}, "LAK": {"sign": "as of electrons", "Hall_density_1e22_per_cm3": 1.61, "Hall_density_per_atom": 0.502, "Hall_mobility_for_each_nm_of_path_cm2_V_s": 0.88}, "HSE06": {"sign": "as of electrons", "Hall_density_1e22_per_cm3": 47.5, "Hall_density_per_atom": 14.8, "Hall_mobility_for_each_nm_of_path_cm2_V_s": 0.0326}, "r²SCAN with spin–orbit coupling": {"sign": "as of electrons", "Hall_density_1e22_per_cm3": 1.37, "Hall_density_per_atom": 0.427, "Hall_mobility_for_each_nm_of_path_cm2_V_s": 0.945}}, "by_band_in_r²SCAN_for_equal_paths": {"about": "The bands near the Fermi level, upwards in energy, but for those with next to no part. Two that a screw axis sticks together on a face of the zone count as one.", "bands": [{"percent_of_the_conductivity": 0.0, "part_of_the_mean_Hall_coefficient_1e-10_m3_C": 0.006}, {"percent_of_the_conductivity": 0.0, "part_of_the_mean_Hall_coefficient_1e-10_m3_C": 0.014}, {"percent_of_the_conductivity": 9.5, "part_of_the_mean_Hall_coefficient_1e-10_m3_C": 2.9}, {"percent_of_the_conductivity": 39.3, "part_of_the_mean_Hall_coefficient_1e-10_m3_C": 7.8}, {"percent_of_the_conductivity": 44.9, "part_of_the_mean_Hall_coefficient_1e-10_m3_C": -11.6}, {"percent_of_the_conductivity": 6.2, "part_of_the_mean_Hall_coefficient_1e-10_m3_C": -3.24}, {"percent_of_the_conductivity": 0.0, "part_of_the_mean_Hall_coefficient_1e-10_m3_C": -0.038}]}, "magnetoresistance": {"about": "The rise of the resistivity in a field, in % and to no finer than 0.001, for equal paths. It depends only on the field times the path. A mean is over fields and currents along x, y and z. These values have no lab check.", "transverse_mean": {"r²SCAN": {"100 T nm": 3.0, "1000 T nm": 88.0}, "PBEsol": {"100 T nm": 3.2, "1000 T nm": 92.0}, "LAK": {"100 T nm": 3.5, "1000 T nm": 94.0}, "HSE06": {"100 T nm": 3.6, "1000 T nm": 100.0}, "r²SCAN with spin–orbit coupling": {"100 T nm": 3.4, "1000 T nm": 92.0}}, "longitudinal_mean": {"r²SCAN": {"100 T nm": 1.1, "1000 T nm": 14.0}, "PBEsol": {"100 T nm": 1.3, "1000 T nm": 14.0}, "LAK": {"100 T nm": 1.4, "1000 T nm": 17.0}, "HSE06": {"100 T nm": 1.2, "1000 T nm": 14.0}, "r²SCAN with spin–orbit coupling": {"100 T nm": 1.2, "1000 T nm": 14.0}}}, "Fermi_surface": {"r²SCAN": {"rho_lambda_1e-16_ohm_m2": 44.6, "mean_speed_1e5_m_s": 1.83, "ballistic_conductance_1e15_S_m2": {"(001)": 0.17, "(110)": 0.166, "(111)": 0.168}}, "PBEsol": {"rho_lambda_1e-16_ohm_m2": 42.5, "mean_speed_1e5_m_s": 1.69, "ballistic_conductance_1e15_S_m2": {"(001)": 0.177, "(110)": 0.174, "(111)": 0.176}}, "LAK": {"rho_lambda_1e-16_ohm_m2": 44.1, "mean_speed_1e5_m_s": 1.87, "ballistic_conductance_1e15_S_m2": {"(001)": 0.174, "(110)": 0.167, "(111)": 0.169}}, "HSE06": {"rho_lambda_1e-16_ohm_m2": 40.3, "mean_speed_1e5_m_s": 2.23, "ballistic_conductance_1e15_S_m2": {"(001)": 0.189, "(110)": 0.183, "(111)": 0.185}}, "r²SCAN with spin–orbit coupling": {"rho_lambda_1e-16_ohm_m2": 48.3, "mean_speed_1e5_m_s": 1.73, "ballistic_conductance_1e15_S_m2": {"(001)": 0.156, "(110)": 0.153, "(111)": 0.155}}}, "at_0_K": {"Hall_coefficient_1e-10_m3_C": {"r²SCAN": {"equal_mean_free_paths": -6.61, "equal_relaxation_times": -15.7}, "PBEsol": {"equal_mean_free_paths": -6.29, "equal_relaxation_times": -9.29}, "LAK": {"equal_mean_free_paths": 6.67, "equal_relaxation_times": -16.2}, "HSE06": {"equal_mean_free_paths": -3.28, "equal_relaxation_times": -14.5}, "r²SCAN with spin–orbit coupling": {"equal_mean_free_paths": -6.52, "equal_relaxation_times": -17.4}}, "largest_change_of_a_component_with_finer_meshes_and_sheets_in_r²SCAN": {"equal_mean_free_paths": {"1e-10_m3_C": 0.025, "percent_of_the_largest_component": 0.4}, "equal_relaxation_times": {"1e-10_m3_C": 0.026, "percent_of_the_largest_component": 0.2}}}, "copper_calculated_likewise": {"Hall_coefficient_at_295_K_1e-10_m3_C": {"with_the_phonons'_scattering": {"r²SCAN": -0.399, "PBEsol": -0.389, "RPBE": -0.477}, "equal_mean_free_paths": {"r²SCAN": -0.357, "PBEsol": -0.358, "LAK": -0.35, "HSE06": -0.375}, "equal_relaxation_times": {"r²SCAN": -0.452, "PBEsol": -0.453, "LAK": -0.444, "HSE06": -0.472}}, "transverse_magnetoresistance_at_100_T_nm_percent": {"r²SCAN": 0.027, "PBEsol": 0.027, "LAK": 0.027, "HSE06": 0.028}}, "structure_in_r²SCAN": {"conventional_cell": {"lengths_A": [14.4197, 14.4197, 14.4197], "angles_deg": [90.0, 90.0, 90.0]}, "primitive_vectors_A": [[0.0, 7.2098, 7.2098], [7.2098, 0.0, 7.2098], [7.2098, 7.2098, 0.0]], "fractional_sites": [["La", 0.0949, 0.0949, 0.0949], ["La", 0.0949, 0.0949, 0.7153], ["La", 0.0949, 0.7153, 0.0949], ["La", 0.7153, 0.0949, 0.0949], ["La", 0.6902, 0.3098, 0.3098], ["La", 0.3098, 0.6902, 0.6902], ["La", 0.3098, 0.6902, 0.3098], ["La", 0.6902, 0.3098, 0.6902], ["La", 0.3098, 0.3098, 0.6902], ["La", 0.6902, 0.6902, 0.3098], ["La", 0.9385, 0.5615, 0.5615], ["La", 0.5615, 0.9385, 0.9385], ["La", 0.5615, 0.9385, 0.5615], ["La", 0.9385, 0.5615, 0.9385], ["La", 0.5615, 0.5615, 0.9385], ["La", 0.9385, 0.9385, 0.5615], ["Mg", 0.3278, 0.3278, 0.3278], ["Mg", 0.3278, 0.3278, 0.0167], ["Mg", 0.3278, 0.0167, 0.3278], ["Mg", 0.0167, 0.3278, 0.3278], ["Ir", 0.8909, 0.8909, 0.8909], ["Ir", 0.8909, 0.8909, 0.3273], ["Ir", 0.8909, 0.3273, 0.8909], ["Ir", 0.3273, 0.8909, 0.8909]]}, "notes_on_the_results": {"doubts": ["In HSE06 the program warned of a possible lower state, with a gap or unpaired spins, though true metals can get that warning too. None was searched for.", "In r²SCAN its bands' parts of the mean Hall coefficient for equal paths nearly cancel, so unequal scattering could change even its sign.", "In LAK and r²SCAN with spin–orbit coupling the Hall tensor's terms change sharply with energy, which our row of energies may not resolve, so at 295 K it may be 10% off or more."]}, "run_times": ["r²SCAN relaxation of the crystal, with a search for lower electronic states, in our DFT code (24 atoms): 875 s on 32 vCPUs (Intel Xeon).", "r²SCAN Fermi sheets at 295 K, with their orbits in a magnetic field, in our DFT code, in which at least one calculation stopped for want of memory: 384 s on 16 vCPUs (Intel Xeon).", "r²SCAN Fermi sheets at 295 K, with their orbits in a magnetic field, in our DFT code (24 atoms): 158 s on 16 vCPUs (Intel Xeon).", "r²SCAN Fermi sheets at 0 K, with their orbits in a magnetic field, in our DFT code, 2 runs (24 atoms): 118 to 361 s each on 16 vCPUs (AMD EPYC 9755, Intel Xeon).", "PBEsol Fermi sheets at 295 K, with their orbits in a magnetic field, in our DFT code, in which at least one calculation stopped for want of memory: 476 s on 16 vCPUs (Intel Xeon).", "PBEsol Fermi sheets at 295 K, with their orbits in a magnetic field, in our DFT code (24 atoms): 89 s on 16 vCPUs (Intel Xeon).", "PBEsol Fermi sheets at 0 K, with their orbits in a magnetic field, in our DFT code (24 atoms): 90 s on 16 vCPUs (AMD EPYC).", "LAK Fermi sheets at 295 K, with their orbits in a magnetic field, in our DFT code, in which at least one calculation stopped for want of memory: 206 s on 16 vCPUs (AMD EPYC).", "LAK Fermi sheets at 295 K, with their orbits in a magnetic field, in our DFT code (24 atoms): 63 s on 16 vCPUs (AMD EPYC).", "LAK Fermi sheets at 0 K, with their orbits in a magnetic field, in our DFT code (24 atoms): 175 s on 16 vCPUs (Intel Xeon).", "HSE06 Fermi sheets at 295 K, with their orbits in a magnetic field, in our DFT code, in which at least one calculation stopped for want of memory: 502 s on 16 vCPUs (Intel Xeon).", "HSE06 Fermi sheets at 295 K, with their orbits in a magnetic field, in our DFT code (24 atoms): 232 s on 16 vCPUs (Intel Xeon).", "HSE06 Fermi sheets at 0 K, with their orbits in a magnetic field, in our DFT code (24 atoms): 417 s on 16 vCPUs (Intel Xeon).", "r²SCAN with spin–orbit coupling Fermi sheets at 295 K, with their orbits in a magnetic field, in our DFT code, in which at least one calculation stopped for want of memory: 2,260 s on 16 vCPUs (Intel Xeon).", "r²SCAN with spin–orbit coupling Fermi sheets at 295 K, with their orbits in a magnetic field, in our DFT code (24 atoms): 292 s on 16 vCPUs (AMD EPYC).", "r²SCAN with spin–orbit coupling Fermi sheets at 0 K, with their orbits in a magnetic field, in our DFT code (24 atoms): 663 s on 16 vCPUs (Intel Xeon).", "r²SCAN Fermi sheets at 295 K, for the sum over their triangles, in our DFT code, 2 runs (24 atoms): 731 to 1,029 s each on 16 vCPUs (Intel Xeon).", "PBEsol Fermi sheets at 295 K, for the sum over their triangles, in our DFT code, in which at least one calculation stopped for want of memory, 2 runs: 127 to 321 s each on 16 vCPUs (AMD EPYC, Intel Xeon).", "PBEsol Fermi sheets at 295 K, for the sum over their triangles, in our DFT code, 2 runs (24 atoms): 511 to 725 s each on 32 vCPUs (Intel Xeon).", "LAK Fermi sheets at 295 K, for the sum over their triangles, in our DFT code (24 atoms): 737 s on 16 vCPUs (Intel Xeon).", "HSE06 Fermi sheets at 295 K, for the sum over their triangles, in our DFT code, 2 runs (24 atoms): 1,331 to 4,321 s each on 16 vCPUs (AMD EPYC).", "r²SCAN with spin–orbit coupling Fermi sheets at 295 K, for the sum over their triangles, in our DFT code, in which at least one calculation stopped for want of memory: 420 s on 16 vCPUs (Intel Xeon).", "r²SCAN with spin–orbit coupling Fermi sheets at 295 K, for the sum over their triangles, in our DFT code, in which at least one calculation stopped for want of memory: 408 s on 32 vCPUs (AMD EPYC).", "r²SCAN with spin–orbit coupling Fermi sheets at 295 K, for the sum over their triangles, in our DFT code (24 atoms): 1,438 s on 32 vCPUs (AMD EPYC)."]}